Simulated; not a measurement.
{"formula": "Ta2Cr3Mn", "space_group": "R-3m", "property": "magnetic moments under pressure", "method": {"name": "r²SCAN, from cells of slightly less and more volume with the shape and atoms relaxed, at 0 K", "program": "dft", "known_error": "In our tests of r²SCAN on three strongly magnetic metals, the net moment's fall with pressure was within 12% of the measured one in two of them, but three times too small in YFe₂, and in 29 crystals whose d ln m/d ln V was 1 or more, another meta-GGA found no magnetic order in half, and typically differed by a factor of two in the rest."}, "notes": ["The values leave out spin–orbit coupling.", "The remaining notes are on the crystal's structure and ground state.", "r²SCAN puts the magnetic metals Cr, Fe and Co too low in energy beside many of their compounds, so one that has been made can seem unstable, most of all where that element is among its competing phases.", "r²SCAN can give a metal moments that are too large, or that the real one lacks, and can choose the wrong order."], "caution": "Some of these results are doubtful; see the notes after them.", "values": {"log_moment_slope_with_log_volume": 3.16, "hydrostatic_bulk_modulus_GPa": 224}, "structure": {"cell": {"a": 4.815, "c": 12.255}, "sites": [["Ta", "6c", 0, 0, 0.3758], ["Cr", "9d", 0.5, 0, 0.5], ["Mn", "3a", 0, 0, 0]], "relaxed_in": "r²SCAN", "starting_structure": "a calculated one from the Alexandria database"}, "ground_state": {"method": "r²SCAN", "program": "dft", "energy_above_hull_meV_per_atom": 90, "magnetic_order": "antiferromagnetic"}, "notes_on_the_results": {"notes": ["With 2% less and more volume (steps of 0.02 in ln V), and the shape and atoms relaxed, in the same magnetic order, the pressure changes by +4.67 and −4.31 GPa, which is a bulk modulus of 224 GPa. Each 1% of volume changes a by 0.30% and c by 0.41%.", "The integral of the spin density's size, which is 0.53 μB per atom, changes by −6.55% when squeezed and by +6.09% when stretched, so d ln m/d ln V is 3.16.", "Its elastic constants didn't settle whether the structure is mechanically stable, and these results are for it with its symmetry kept."]}, "run_times": {"this_property": ["r²SCAN relaxation in a fixed cell, 7 runs (12 atoms, 500 k-points, spin-polarised): from 43 s (2 steps) to 89 s (3 steps) on 16 vCPUs (AMD EPYC), summing to 7.8 min."]}}